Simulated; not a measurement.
{"formula": "La2AuP2O", "space_group": "C2/m", "property": "vacancy", "of": {"defect": "P vacancy", "site": ["P", "4i", 0.4537, 0, 0.8585], "charge": 0}, "method": {"name": "r²SCAN supercell, relaxed in a fixed cell", "program": "dft", "known_error": "In 25 pure metals the vacancy's energy was 0.3 eV from the measured one on average and up to 1.1 eV off; no alloy or metallic compound was checked, and of magnetic compounds only two oxides, whose O vacancies were 0.3 and 0.9 eV too high."}, "notes": ["It is in a supercell of 60 atoms that repeats every 10.1 Å.", "Its cell was run without spin, so no moment was looked for.", "In the compound the chemical potential of P is at most its element's, and wherever it is lower, the vacancy costs less by as much.", "An element's sites are numbered in the order in which the structure lists them.", "The values leave out spin–orbit coupling."], "caution": "The crystal's structure or ground state is in some doubt; see the notes after the results.", "values": {"formation_energy_with_its_atom_put_in_its_element_eV": 1.8, "the_same_with_no_atom_moved_eV": 2.26, "element_as": "black P (space group Cmce; measured enthalpies usually start from red P or else from white P, which lies higher)", "change_of_net_moment_muB": null}, "structure": {"cell": {"a": 15.456, "b": 4.281, "c": 10.099, "beta": 130.46}, "sites": [["La", "4i", 0.1323, 0, 0.4522], ["La", "4i", 0.174, 0, 0.1147], ["Au", "4i", 0.413, 0, 0.2023], ["P", "4i", 0.1456, 0, 0.7674], ["P", "4i", 0.4537, 0, 0.8585], ["O", "4i", 0.2767, 0, 0.4243]], "relaxed_in": "r²SCAN", "starting_structure": "a calculated one from the Materials Project"}, "ground_state": {"method": "r²SCAN", "program": "dft", "energy_above_hull_meV_per_atom": 0, "magnetic_order": "none"}, "notes_on_the_results": {"notes": ["Of the sites that DFT relaxed, the cheapest is P2.", "Relaxing moves the nearest atoms: 1 P by 0.43 Å inwards; 1 Au by 0.07 Å outwards.", "A learned potential (PET-OMat) gave DFT its first guesses, and found no other low minimum by pushing the atoms around this vacancy. From the undistorted crystal, DFT reached the same energy. Also relaxed: P1, 0.80 eV higher (its largest move is Au's 0.81 Å and its shortest new contact is Au–Au at 2.89 Å). That comparison is only on the relaxation's coarser k-points.", "The remaining notes are on the crystal's structure and ground state.", "The ground state's bands, in r²SCAN, touch or overlap only slightly, and that functional can close a real gap."]}, "run_times": {"this_property": ["The learned potential PET-OMat, relaxations of a supercell with a vacancy (59 atoms, 2 defect positions): 43 s on 16 vCPUs (AMD EPYC).", "r²SCAN relaxation in a fixed cell, 5 runs (16 k-points): from 64 s (60 atoms, 5 steps) to 2.2 min (59 atoms, 11 steps) on 16 vCPUs, summing to 6.8 min.", "r²SCAN single point, 4 runs: from 34 s (59 atoms, 16 k-points) to 2.8 min (59 atoms, 120 k-points) on 16 vCPUs (AMD EPYC), summing to 4.8 min.", "r²SCAN single point (12 atoms, 80 k-points): 12 s on 4 vCPUs (AMD EPYC).", "Together these used 3.3 vCPU-hours.", "Its runs, timed or not, include those on the perfect crystal, but not any shared ones behind its element's energy."]}}